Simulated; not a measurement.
{"formula": "Rb2PtH6", "space_group": "Fm-3m", "property": "band gap under pressure", "method": {"name": "r²SCAN, from cells of slightly less and more volume with the shape and atoms relaxed, at 0 K", "program": "dft", "known_error": "In our tests of r²SCAN on nine mostly stiff crystals without moments, the gap's dE/d ln V was on average 1.0 eV from the measured one and its dE/dP 7 meV per GPa, though a soft crystal's error per GPa can be many times that."}, "notes": ["The slopes leave out spin–orbit coupling, which can change them.", "The remaining notes are on the crystal's structure and ground state.", "The gap in r²SCAN is typically 20 to 30% too narrow, by our tests.", "With spin–orbit coupling a gap in r²SCAN is usually too narrow, so it needn't be nearer the real one than the gap without."], "caution": "Some of these results are doubtful; see the notes after them.", "values": {"gap_slope_with_pressure_meV_per_GPa": -55.1, "gap_slope_with_log_volume_eV": 0.89, "least_direct_gap_slope_with_log_volume_eV": 0.93, "hydrostatic_bulk_modulus_GPa": 16.2}, "structure": {"cell": {"a": 8.505}, "sites": [["Rb", "8c", 0.25, 0.25, 0.25], ["Pt", "4a", 0, 0, 0], ["H", "24e", 0.193, 0, 0]], "relaxed_in": "r²SCAN", "starting_structure": "a calculated one from the Materials Project"}, "ground_state": {"method": "r²SCAN", "program": "dft", "energy_above_hull_meV_per_atom": 0, "band_gap_eV": 4.41, "band_gap_with_spin_orbit_eV": 4.27, "magnetic_order": "none"}, "notes_on_the_results": {"notes": ["With 2% less and more volume (steps of 0.02 in ln V), and the shape and atoms relaxed, the pressure changes by +0.34 and −0.31 GPa, which is a bulk modulus of 16.2 GPa.", "The r²SCAN gap changes by −19 meV when squeezed and by +17 meV when stretched, so dE/d ln V is 0.89 eV and dE/dP is −55.1 meV per GPa.", "The least direct gap changes by −20 meV when squeezed and by +18 meV when stretched, so its dE/d ln V is 0.93 eV and its dE/dP is −57.5 meV per GPa.", "A slope of under 1 eV in the volume is within the method's error, so even its sign is unsure."]}, "run_times": {"this_property": ["r²SCAN relaxation in a fixed cell, 3 runs (9 atoms, 6×6×6 k-mesh): from 7 s (1 step) to 9 s (3 steps) on 4 vCPUs (AMD EPYC), summing to 24 s.", "r²SCAN single point with band energies, 3 runs (9 atoms, 4×4×4 k-mesh, bands at 24 k-points): 4 to 5 s each on 4 vCPUs (AMD EPYC), summing to 14 s.", "Together these used 2.5 vCPU-minutes."]}}